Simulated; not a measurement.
{"formula": "MnNiAs4", "space_group": "P2/m", "property": "Bader charges", "method": {"name": "r²SCAN, with Bader's analysis of the density", "program": "our DFT code", "known_error": "In our tests on over 100 crystals, our DFT code's and VASP's mean charges of an element differed by 0.01 e in the median, and by about 0.3 e at most, in perchlorates, where our DFT code's match a calculation with all the electrons."}, "notes": ["Sites are numbered by element in the order of the structure's list, and are given only where an element's atoms differ by 0.05 e or more.", "A Bader charge is not an oxidation state: in a salt it's usually smaller, and in an alloy it also counts how the atoms share the space.", "Our own script averages the atoms' charges, and gives any maximum of the density on a bond between two like atoms of a non-metal or metalloid to those atoms.", "Electrons between the atoms, as in an electride, count as an atom's unless the density has a maximum there.", "The remaining notes are on the crystal's structure and ground state.", "r²SCAN can give a metal moments that are too large, or that the real one lacks, and can choose the wrong order."], "caution": "The crystal's structure or ground state is in some doubt; see the notes after the results.", "structure": {"cell": {"a": 4.97, "b": 3.476, "c": 5.971, "beta": 90.11}, "sites": [["Mn", "1a", 0, 0, 0], ["Ni", "1h", 0.5, 0.5, 0.5], ["As", "2m", 0.2002, 0, 0.38], ["As", "2n", 0.315, 0.5, 0.8637]], "relaxed_in": "r²SCAN", "starting_structure": "a calculated one from the Open Quantum Materials Database"}, "values": {"mean_charges_e": {"Mn": 0.8, "Ni": 0.14, "As": -0.23}, "charges_of_unlike_sites_e": {"As1": -0.18, "As2": -0.29}, "mean_basin_volumes_Å3": {"Mn": 11.2, "Ni": 11.6, "As": 20.1}}, "ground_state": {"method": "r²SCAN", "program": "our DFT code", "energy_above_hull_meV_per_atom": 27, "magnetic_order": "antiferromagnetic"}, "notes_on_the_results": {"notes": ["The remaining notes are on the crystal's structure and ground state.", "The crystal's relaxation moved far from the starting structure."]}, "run_times": {"this_property": ["Our DFT code, r²SCAN single point with Bader charges (12 atoms, 440 k-points, spin-polarised): 56 s on 16 vCPUs (AMD EPYC)."]}}